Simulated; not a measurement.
{"formula": "Cs3Re4O4(PO4)3", "space_group": "P-43m", "property": "band gap and magnetic moments under pressure", "method": {"name": "r²SCAN, from cells of slightly less and more volume with the shape and atoms relaxed, at 0 K", "program": "dft", "known_error": "In our tests of r²SCAN on nine mostly stiff crystals without moments, the gap's dE/d ln V was on average 1.0 eV from the measured one and its dE/dP 7 meV per GPa, though a soft crystal's error per GPa can be many times that, and those tests say nothing of a magnet's slopes."}, "notes": ["The slopes leave out spin–orbit coupling, which can change them.", "The remaining notes are on the crystal's structure and ground state.", "r²SCAN can choose the wrong magnetic order, or give one to a crystal that really has none."], "caution": "Some of these results are doubtful; see the notes after them.", "values": {"gap_slope_with_pressure_meV_per_GPa": -10.9, "gap_slope_with_log_volume_eV": 0.72, "least_direct_gap_slope_with_log_volume_eV": 0.56, "log_moment_slope_with_log_volume": 0.04, "hydrostatic_bulk_modulus_GPa": 65.8}, "structure": {"cell": {"a": 7.693}, "sites": [["Cs", "3c", 0, 0.5, 0.5], ["Re", "4e", 0.1172, 0.1172, 0.1172], ["P", "3d", 0.5, 0, 0], ["O", "4e", 0.8522, 0.8522, 0.8522], ["O", "12i", 0.1173, 0.1173, 0.3864]], "relaxed_in": "r²SCAN", "starting_structure": "a guess, made by putting other elements into another crystal's structure, and relaxing or resizing it with learned potentials"}, "ground_state": {"method": "r²SCAN", "program": "dft", "energy_above_hull_meV_per_atom": 49, "band_gap_eV": 0.5, "band_gap_with_spin_orbit_eV": 0.45, "magnetic_order": "ferromagnetic", "kind_of_order_is_decided_in_this_method": false}, "notes_on_the_results": {"notes": ["With 2% less and more volume (steps of 0.02 in ln V), and the shape and atoms relaxed, in the same magnetic order, the pressure changes by +1.36 and −1.27 GPa, which is a bulk modulus of 65.8 GPa.", "The r²SCAN gap changes by −14 meV when squeezed and by +15 meV when stretched, so dE/d ln V is 0.72 eV and dE/dP is −10.9 meV per GPa.", "The least direct gap changes by −11 meV when squeezed and by +12 meV when stretched, so its dE/d ln V is 0.56 eV and its dE/dP is −8.4 meV per GPa.", "The integral of the spin density's size, which is 0.09 μB per atom, changes by −0.08% when squeezed and by +0.06% when stretched, so d ln m/d ln V is 0.04. The net moment doesn't change.", "A slope of under 1 eV in the volume is within the method's error, so even its sign is unsure.", "The remaining notes are on the crystal's structure and ground state.", "The magnetic order is undecided, since the lowest states are too close to rank with confidence.", "A distortion to a lower symmetry strains the crystal by up to 1.0% and shifts atoms by up to 0.04 Å, which is averaged out in the structure that is given.", "In r²SCAN, a gap as narrow as this crystal's is often half the real one, or less."]}, "run_times": {"this_property": ["r²SCAN relaxation in a fixed cell, 5 runs (26 atoms, 5×5×5 k-mesh, spin-polarised): from 61 s (1 step) to 2.7 min (6 steps) on 16 vCPUs (Intel Xeon), summing to 9.0 min.", "r²SCAN single point with band energies, 3 runs (26 atoms, 5×5×5 k-mesh, spin-polarised): from 46 s (bands at 24 k-points) to 58 s (bands at 23 k-points) on 16 vCPUs (Intel Xeon), summing to 2.6 min.", "Together these used 3.1 vCPU-hours."]}}